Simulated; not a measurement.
{"formula": "LaY2Cu2Al7", "space_group": "R-3m", "property": "surface energy and work function", "of": {"face": "(0 0 0 1)", "termination": "half a plane of Al, with Y at 0.63 Å beneath it as cut"}, "method": {"name": "r²SCAN on a slab", "program": "dft", "known_error": "In our r²SCAN tests, work functions were 0.2 eV too low on average and up to 0.7 (37 faces of 16 crystals), and five elements' mean surface energies within 21% of measurement; compounds' are untested."}, "notes": ["The surface stress is rough: in our test on one face of a metal, it went from 0.8 to 1.9 N/m with the mesh and the thickness.", "The cut leaves half of one plane on each side, and a face that ends in a whole plane can have very different values.", "The cut breaks 34.0 Y–Al (3.25 to 3.27 Å), 11.3 Al–Al (2.77 Å) and 11.3 Y–Y (3.43 Å) bonds per nm², for the two new faces together.", "The slab is bare and stoichiometric. A learned potential (PET-OMat) chose its cut and starting positions, from which r²SCAN relaxed it. A reconstruction may have been missed, and no other thickness was tried."], "values": {"surface_energy_J_per_m2": 1.52, "work_function_eV": 3.17, "tensile_surface_stress_averaged_over_directions_N_per_m": 2.0, "outer_atoms_move_out_from_slab_middle_A": {"Al": -0.09}}, "structure": {"cell": {"a": 5.531, "c": 25.616}, "sites": [["La", "3a", 0, 0, 0], ["Y", "6c", 0, 0, 0.1421], ["Cu", "6c", 0, 0, 0.3354], ["Al", "3b", 0, 0, 0.5], ["Al", "18h", 0.1637, 0.8363, 0.254]], "relaxed_in": "r²SCAN", "starting_structure": "a calculated one from the Open Quantum Materials Database", "slab": {"atoms": 48, "thickness_A": 17.1, "surface_cell": {"a": 5.53, "b": 9.58, "gamma": 90.0}}}, "ground_state": {"method": "r²SCAN", "program": "dft", "energy_above_hull_meV_per_atom": 0, "magnetic_order": "none"}, "notes_on_the_results": {"notes": ["Another cut of this face gives 1.45 J/m², as the mean of its two sides."]}, "run_times": {"this_property": ["The learned potential PET-OMat, first guess at the structure, which DFT may not use (12 atoms): 9 s on 4 vCPUs (Intel Xeon).", "The learned potential PET-OMat, screening and relaxations of candidate slabs, 4 runs (at most 112 atoms): from 35 s (1 face) to 3.9 min (12 faces) on 16 vCPUs, summing to 6.0 min.", "r²SCAN relaxation in a fixed cell, 5 runs (cell with vacuum): from 21 s (24 atoms, 49 k-points, 4 steps) to 1.8 min (72 atoms, 16 k-points, 5 steps) on 16 vCPUs (Intel Xeon), summing to 5.5 min.", "r²SCAN single point, 10 runs: from 17 s (24 atoms, 100 k-points, cell with vacuum) to 2.4 min (72 atoms, 30 k-points, cell with vacuum) on 16 vCPUs (Intel Xeon), summing to 9.8 min.", "Together these used 5.7 vCPU-hours.", "These runs were for 5 cuts of its faces together."]}}